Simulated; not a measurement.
{"formula": "Ca2GeO4", "space_group": "I4/mmm", "property": "pair of antisites", "of": {"defect": "Ca and Ge on each other's sites", "charge": 0}, "method": {"name": "r²SCAN supercell, relaxed in a fixed cell", "program": "dft", "known_error": "It wasn't checked against measurement; in seven tests a larger cell changed it by up to 0.34 eV, and may change it by more where the two atoms aren't neighbours or leave their sites."}, "notes": ["Two nearby atoms of unlike elements, from among Ca and Ge, were exchanged in a supercell of 84 atoms that repeats every 10.6 Å, and all atoms were relaxed in the fixed cell.", "Only the neutral defect was calculated, though in a crystal with a gap a charged one may cost less.", "The remaining notes are on the crystal's structure and ground state.", "A real form can lie above another if it is made at high pressure or temperature. DFT can also misrank two forms, as r²SCAN puts rutile above anatase, and hcp Co above bcc.", "The gap in r²SCAN is typically 20 to 30% too narrow, by our tests."], "caution": "Some of these results are doubtful; see the notes after them.", "values": {"energy_to_exchange_two_nearby_atoms_eV": 4.55}, "structure": {"cell": {"a": 3.73, "c": 11.706}, "sites": [["Ca", "4e", 0, 0, 0.3543], ["Ge", "2a", 0, 0, 0], ["O", "4c", 0, 0.5, 0], ["O", "4e", 0, 0, 0.1614]], "relaxed_in": "r²SCAN", "starting_structure": "a calculated one from the Materials Project"}, "ground_state": {"method": "r²SCAN", "program": "dft", "energy_above_hull_meV_per_atom": 99, "magnetic_order": "none"}, "notes_on_the_results": {"notes": ["The pair is Ca–Ge (3.14 Å), whose exchange takes 4.55 eV.", "The mean distance to the atoms that were nearest to each site goes from 2.47 to 2.39 Å with Ge on Ca's site (5 O, which end at 1.71 to 3.34 Å) and from 1.87 to 2.18 Å with Ca on Ge's site (6 O, which end at 2.05 to 2.42 Å). The distances that shorten by 0.4 Å or more, to under 3.6 Å, are 1 Ge–O from 2.26 to 1.71 Å, 1 Ca–Ge from 3.14 to 2.72 Å, 1 Ge–O from 2.64 to 1.77 Å, 2 Ge–O from 2.53 to 1.79 Å, 1 Ca–Ge from 3.59 to 3.07 Å, 2 Ca–Ge from 3.73 to 3.32 Å and 8 more, which may include new bonds. Besides, 1 Ge and 3 O move by 0.6 to 0.9 Å.", "The crystal's gap in r²SCAN is 4.03 eV, and the swap leaves no level deep in it, and no free electrons or holes.", "A learned potential (PET-OMat) finds the crystal itself ready to distort, which may be its own error, so DFT started from the undistorted crystal. Other minima weren't looked for, and one may be lower.", "The remaining notes are on the crystal's structure and ground state.", "The crystal lies 99 meV per atom above another structure of this formula, a measured one (COD 2104154) in space group Pnma."]}, "run_times": {"this_property": ["The learned potential PET-OMat, relaxations of a supercell with an antisite pair (84 atoms, 1 defect position): 55 s on 16 vCPUs (AMD EPYC).", "r²SCAN relaxation in a fixed cell, 2 runs (84 atoms, 8 k-points): 38 s (6 steps) and 84 s (10 steps) on 16 vCPUs (AMD EPYC).", "r²SCAN single point, 3 runs (84 atoms): from 35 s (16 k-points) to 47 s (8 k-points, spin-polarised) on 16 vCPUs (AMD EPYC), summing to 2.0 min.", "r²SCAN single point, 2 runs (7 atoms): 6 s (192 k-points) and 6 s (96 k-points) on 4 vCPUs (AMD EPYC).", "Together these used 81 vCPU-minutes.", "Its runs, timed or not, include those on the perfect crystal."]}}